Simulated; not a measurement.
{"formula": "CsWOBr4", "space_group": "C2", "property": "electric field gradients and quadrupole couplings", "method": {"name": "r²SCAN+U+rVV10 (U = 3 eV on W)", "program": "dft", "known_error": "In our tests on 74 crystals, none a known magnet or with a U, 83 quadrupole couplings lay typically 10% from the measured ones, but small ones can be far off, and in four salts with nearly degenerate d orbitals Fe's Mössbauer splittings were mostly 1.6 to 3 times too large."}, "notes": ["The gradients are for atoms at rest. Vzz is the tensor's principal value of largest size. A coupling is the size of eQVzz/h, for the isotope's tabulated quadrupole moment Q (Stone, IAEA, INDC(NDS)-0833, 2021). A site's number counts its element's sites in the structure's order.", "Spin–orbit coupling is left out, which can move the gradients at and beside W. In our tests it moved some heavy elements' by next to nothing, and Bi's in Bi₂Se₃ by over half.", "We haven't compared a gradient at W with measurement, so the known error doesn't cover it.", "The gradients are those of the magnetic state, whose order, uneven filling of the orbitals or slight distortion can give a site a gradient or an asymmetry that the structure's symmetry forbids. Where it makes a site's atoms differ, the largest is given. An NQR line leaves out the hyperfine field of that order, which would split it.", "The remaining notes are on the crystal's structure and ground state.", "The magnetic orders were compared without spin–orbit coupling, which is strong on W, and can change which is lowest.", "r²SCAN+U+rVV10 can choose the wrong magnetic order, or give one to a crystal that really has none.", "A U can give moments to a compound with one d electron that really has none, as it does the metal SrVO₃, and VO₂, whose ions really pair."], "caution": "The crystal's structure or ground state is in some doubt; see the notes after the results.", "values": {"sites": {"Cs": {"Vzz_1e21_V_per_m2": -7.84, "asymmetry": 0.73, "isotope": "133Cs", "quadrupole_coupling_size_MHz": 0.65, "highest_NQR_line_MHz": 0.131}, "W": {"Vzz_1e21_V_per_m2": 7.24, "asymmetry": 0.32}, "O": {"Vzz_1e21_V_per_m2": -0.4, "asymmetry": 0.13, "isotope": "17O", "quadrupole_coupling_size_MHz": 0.251, "highest_NQR_line_MHz": 0.075}, "Br1": {"Vzz_1e21_V_per_m2": 31.6, "asymmetry": 0.22, "Vzz_axis": "towards a neighbouring W", "isotope": "79Br", "quadrupole_coupling_size_MHz": 236, "highest_NQR_line_MHz": 119}, "Br2": {"Vzz_1e21_V_per_m2": 31.9, "asymmetry": 0.17, "Vzz_axis": "towards a neighbouring W", "isotope": "79Br", "quadrupole_coupling_size_MHz": 238, "highest_NQR_line_MHz": 120}}}, "structure": {"cell": {"a": 13.082, "b": 3.942, "c": 8.457, "beta": 110.6}, "sites": [["Cs", "2a", 0, 0, 0], ["W", "2b", 0, 0.5757, 0.5], ["O", "2b", 0, 0.0185, 0.5], ["Br", "4c", 0.1386, 0.496, 0.3592], ["Br", "4c", 0.1522, 0.5035, 0.7858]], "relaxed_in": "r²SCAN+U+rVV10 (U = 3 eV on W)", "starting_structure": "a calculated one, made by putting other elements into a structure from the Materials Project or the Crystallography Open Database and relaxing it with the learned potential PET-OMat"}, "ground_state": {"method": "r²SCAN+U+rVV10", "program": "dft", "energy_above_hull_meV_per_atom": 34, "magnetic_order": "antiferromagnetic", "kind_of_order_is_decided_in_this_method": false}, "notes_on_the_results": {"notes": ["By Löwdin's projections, Br1's p orbital along the axis of Vzz holds 1.60 electrons, and the two across it 1.85 each on average; Br2's p orbital along the axis of Vzz holds 1.61 electrons, and the two across it 1.86 each on average. These counts move charge from anions to cations, so they compare only between sites with like neighbours, and to about 0.03 electron. In our tests such counts followed large changes of a gradient, but not always those of about 10%.", "The remaining notes are on the crystal's structure and ground state.", "The crystal's strongest bonds, judged by their lengths, formed layers before its relaxation, and now form a three-dimensional network.", "The magnetic order is undecided, since the lowest states are too close to rank with confidence.", "The gap depends on the order: in r²SCAN+U+rVV10 and on the same k-points, another state, with a net moment of 1.0 μB per formula unit, has a gap that is 0.16 eV narrower.", "The electrons with a U may settle in several states, and this is the lowest that a search found in this cell.", "The gap in r²SCAN+U+rVV10 may be too narrow, but a U on Mo or W can also open a gap in a crystal that is really a metal."]}, "run_times": {"this_property": ["r²SCAN+U+rVV10 single point with electric field gradients (14 atoms, 120 k-points, spin-polarised): 71 s on 16 vCPUs (Intel Xeon).", "r²SCAN+U+rVV10 single point (14 atoms, 120 k-points, spin-polarised): 2.0 min on 16 vCPUs (Intel Xeon).", "Together these used 51 vCPU-minutes."]}}